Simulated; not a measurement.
{"formula": "Mg2Ni3P", "space_group": "R-3m", "property": "surface energy and work function", "of": {"face": "(0 0 0 1)", "termination": "half a plane of P, with Mg at 0.44 Å beneath it as cut"}, "method": {"name": "r²SCAN on a slab", "program": "dft", "known_error": "In our r²SCAN tests, work functions were 0.2 eV too low on average and up to 0.7 (37 faces of 16 crystals), and five elements' mean surface energies within 21% of measurement; compounds' are untested."}, "notes": ["The slab has no spin, so any moment that Ni would take up at the face is left out.", "The surface stress is rough: in our test on one face of a metal, it went from 0.8 to 1.9 N/m with the mesh and the thickness.", "The cut leaves half of one plane on each side, and a face that ends in a whole plane can have very different values.", "The cut breaks 28.5 Mg–Ni (2.65 Å), 14.2 Mg–Mg (2.98 Å), 14.2 Mg–P (2.88 Å) and 14.2 Ni–P (2.29 Å) bonds per nm², for the two new faces together.", "The slab is bare and stoichiometric. A learned potential (PET-OMat) chose its cut and starting positions, from which r²SCAN relaxed it. A reconstruction may have been missed, and no other thickness was tried."], "structure": {"cell": {"a": 4.93, "c": 10.776}, "sites": [["Mg", "6c", 0, 0, 0.3742], ["Ni", "9d", 0.5, 0, 0.5], ["P", "3a", 0, 0, 0]], "relaxed_in": "r²SCAN", "starting_structure": "a calculated one from the Materials Project", "slab": {"atoms": 48, "thickness_A": 14.4, "surface_cell": {"a": 4.93, "b": 8.54, "gamma": 90.0}}}, "values": {"surface_energy_J_per_m2": 1.42, "work_function_eV": 3.37, "tensile_surface_stress_averaged_over_directions_N_per_m": 2.0, "outer_atoms_move_out_from_slab_middle_A": {"P": -0.18}}, "ground_state": {"method": "r²SCAN", "program": "dft", "energy_above_hull_meV_per_atom": 0, "magnetic_order": "none"}, "notes_on_the_results": {"notes": ["Another cut of this face gives 1.42 J/m², as the mean of its two sides."]}, "run_times": {"this_property": ["The learned potential PET-OMat, first guess at the structure, which DFT may not use (6 atoms): 13 s on 4 vCPUs (AMD EPYC).", "The learned potential PET-OMat, screening and relaxations of candidate slabs, 3 runs (at most 112 atoms): from 33 s (1 face) to 2.2 min (12 faces) on 16 vCPUs (Intel Xeon), summing to 3.4 min.", "r²SCAN relaxation in a fixed cell, 6 runs (cell with vacuum): from 19 s (24 atoms, 64 k-points, 5 steps) to 2.6 min (48 atoms, 40 k-points, 5 steps) on 16 vCPUs (AMD EPYC), summing to 7.7 min.", "r²SCAN single point, 9 runs: from 25 s (24 atoms, 121 k-points, cell with vacuum) to 2.9 min (60 atoms, 72 k-points, cell with vacuum) on 16 vCPUs (AMD EPYC), summing to 12 min.", "r²SCAN single point, 3 runs (6 atoms): from 42 s (2,299 k-points) to 95 s (2,640 k-points) on 4 vCPUs (AMD EPYC), summing to 3.2 min.", "Together these used 6.4 vCPU-hours.", "These runs were for 6 cuts of its faces together."]}}